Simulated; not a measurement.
{"formula": "YFeIrO6", "space_group": "P-31c", "property": "dielectric response", "method": {"name": "PBEsol+U (U = 3.5 eV on Fe and 2.5 eV on Ir) perturbation theory, at 0 K", "program": "dft", "known_error": "In our tests of PBEsol on magnetic insulators, nearly all with a U, the electronic permittivity was typically 17% above the measured one (17 crystals, whose mean errors ran from 5 to 40%), and the static one typically 15% off, mostly too high, and at worst by about 43% (19, many measured at room temperature), but no tested crystal had a moment on a 4d or 5d metal."}, "notes": ["The values leave out spin–orbit coupling.", "The remaining notes are on the crystal's structure and ground state.", "The magnetic orders were compared without spin–orbit coupling, which is strong on Ir, and can change which is lowest.", "r²SCAN+U can choose the wrong magnetic order, or give one to a crystal that really has none."], "caution": "The crystal's structure or ground state is in some doubt; see the notes after the results.", "values": {"static_permittivity": null, "electronic_permittivity": null, "ionic_permittivity": null, "refractive_index": null, "principal_refractive_indices": null, "birefringence": null, "reflectance_below_the_gap": null, "electronic_polarisability_Å3_per_formula_unit": null, "static_permittivity_tensor": null, "electronic_permittivity_tensor": null, "born_charges_e": null, "infrared_active_frequencies_cm-1": null, "permittivity_that_each_adds": null, "other_optical_frequencies_cm-1": null, "highest_polar_longitudinal_frequency_cm-1": null}, "structure": {"cell": {"a": 5.292, "c": 8.571}, "sites": [["Y", "2c", "1/3", "2/3", 0.25], ["Fe", "2b", 0, 0, 0], ["Ir", "2d", "2/3", "1/3", 0.25], ["O", "12i", 0.0434, 0.353, 0.6228]], "relaxed_in": "r²SCAN+U (U = 2.5 eV on Fe)", "starting_structure": "a calculated one from the Alexandria database"}, "ground_state": {"method": "r²SCAN+U", "program": "dft", "energy_above_hull_meV_per_atom": 168, "magnetic_order": "ferrimagnetic"}, "notes_on_the_results": {"notes": ["No permittivity is given. In r²SCAN+U the gap is under 0.3 eV, so the crystal was relaxed again in PBEsol+U, with a U of 3.5 eV on Fe and 2.5 eV on Ir. These results are for that crystal, and the structure that is given is the one from which it began. The new cell is 1.3% smaller. In PBEsol+U the crystal has no gap, so it screens a steady field completely.", "The remaining notes are on the crystal's structure and ground state.", "The crystal has moments on Ir, which has no U, and in our tests on such compounds so narrow a gap in r²SCAN+U was typically a seventh of HSE06's."]}, "run_times": {"this_property": ["PBEsol+U single point, 12 runs (18 atoms, spin-polarised): from 10 s (24 k-points, light settings) to 36 s (48 k-points) on 4 vCPUs (Intel Xeon), summing to 3.8 min.", "PBEsol+U single point (18 atoms, 600 k-points, spin-polarised): 10 s on 16 vCPUs (AMD EPYC).", "PBEsol+U search for the lowest filling of the orbitals, 2 runs (18 atoms, 18 k-points, spin-polarised, light settings): 11 to 13 s each on 4 vCPUs (Intel Xeon).", "PBEsol+U relaxation (18 atoms, 245 k-points, spin-polarised, 6 steps): 35 s on 16 vCPUs (Intel Xeon).", "PBEsol+U single point with band energies, 6 runs (18 atoms, 600 k-points, spin-polarised): from 8 s (bands at 4 k-points) to 26 s (bands at 445 k-points) on 16 vCPUs, summing to 1.9 min.", "Together these used 59 vCPU-minutes."]}}